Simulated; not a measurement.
{"formula": "Ta6Mo5Fe", "space_group": "Immm", "property": "plasma frequency and Fermi velocity", "method": {"name": "r²SCAN", "program": "The DFT code and BoltzTraP2 26.3.1", "known_error": "In our tests on 28 metals, its plasma frequencies missed the measured ones by 13% in the median and were mostly too high, most of all in the magnets Fe and FeSn, at 1.7 and 2.6 times the measured."}, "notes": ["BoltzTraP2 interpolated the bands from 11740 irreducible k-points. The sums over the Fermi surface are at 300 K, without spin–orbit coupling, averaged over magnetic domains. The plasma frequency is Drude's, unscreened. All electrons are taken to have one mean free path λ, which isn't calculated. Correlations that make electrons heavier are left out.", "These are the figures of the magnetic order that is given, and can change much with that order.", "The remaining notes are on the crystal's structure and ground state.", "r²SCAN puts the magnetic metals Cr, Fe and Co too low in energy beside many of their compounds, so one that has been made can seem unstable, most of all where that element is among its competing phases.", "r²SCAN can give a metal moments that are too large, or that the real one lacks, and can choose the wrong order."], "caution": "The crystal's structure or ground state is in some doubt; see the notes after the results.", "values": {"plasma_frequency_eV": 4.86, "rms_fermi_velocity_1e5_m_per_s": 5.07, "resistivity_times_mean_free_path_1e-16_ohm_m2": 11.5, "lowest_plasma_frequency_eV": 4.36, "highest_plasma_frequency_eV": 5.56, "resistivity_times_mean_free_path_along_best_axis_1e-16_ohm_m2": 9.42, "resistivity_times_mean_free_path_along_worst_axis_1e-16_ohm_m2": 13.9}, "structure": {"cell": {"a": 4.514, "b": 6.388, "c": 13.555}, "sites": [["Ta", "4g", 0, 0.2522, 0], ["Ta", "8l", 0, 0.2489, 0.3347], ["Mo", "2b", 0, 0.5, 0.5], ["Mo", "4i", 0, 0, 0.1666], ["Mo", "4j", 0.5, 0, 0.3352], ["Fe", "2c", 0.5, 0.5, 0]], "relaxed_in": "r²SCAN", "starting_structure": "a calculated one from the Alexandria database"}, "ground_state": {"method": "r²SCAN", "program": "dft", "energy_above_hull_meV_per_atom": 25, "magnetic_order": "antiferromagnetic", "kind_of_order_is_decided_in_this_method": false}, "notes_on_the_results": {"notes": ["The plasma frequency is 5.56 eV along b, 4.58 along c and 4.36 along a, with a root mean square of 4.86. On their own k-mesh, these sums have 0.57 states per eV and atom at the Fermi level.", "The resistivity times λ is 9.42 × 10⁻¹⁶ Ω m² along b, 12.1 along c and 13.9 along a, with a harmonic mean of 11.5.", "The remaining notes are on the crystal's structure and ground state.", "The magnetic order is undecided, since the lowest states are too close to rank with confidence.", "A non-collinear magnetic order, of which none was calculated, is likely to be lower."]}, "run_times": {"this_property": ["r²SCAN single point with band energies, 71 runs (24 atoms, 240 k-points, spin-polarised): from 96 s (bands at 286 k-points) to 4.0 min (bands at 293 k-points) on 16 vCPUs, summing to 3.3 h.", "BoltzTraP2, band interpolation and Boltzmann transport, 4 runs (24 atoms): from 5 s (38 bands, 58 irreducible k-points) to 18 s (40 bands, 1,171 irreducible k-points) on 4 vCPUs (AMD EPYC), summing to 42 s.", "BoltzTraP2, band interpolation and Boltzmann transport, 2 runs (24 atoms, 40 bands): 57 s (4,016 irreducible k-points) and 8.8 min (11,740 irreducible k-points) on 32 vCPUs.", "Together these used 58 vCPU-hours."]}}